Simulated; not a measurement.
{"formula": "LaPt3B", "space_group": "P4mm", "property": "plasma frequency and Fermi velocity", "method": {"name": "r²SCAN", "program": "The DFT code and BoltzTraP2 26.3.1", "known_error": "In our tests on 28 metals, its plasma frequencies missed the measured ones by 13% in the median and were mostly too high, most of all in the magnets Fe and FeSn, at 1.7 and 2.6 times the measured."}, "notes": ["BoltzTraP2 interpolated the bands from 225 irreducible k-points. The sums over the Fermi surface are at 300 K, without spin–orbit coupling. The plasma frequency is Drude's, unscreened. All electrons are taken to have one mean free path λ, which isn't calculated. Correlations that make electrons heavier are left out."], "structure": {"cell": {"a": 4.041, "c": 5.135}, "sites": [["La", "1a", 0, 0, 0], ["Pt", "1b", 0.5, 0.5, 0.1134], ["Pt", "2c", 0.5, 0, 0.5155], ["B", "1b", 0.5, 0.5, 0.6993]], "relaxed_in": "r²SCAN", "starting_structure": "a calculated one from the Open Quantum Materials Database"}, "values": {"plasma_frequency_eV": 3.6, "rms_fermi_velocity_1e5_m_per_s": 8.43, "resistivity_times_mean_free_path_1e-16_ohm_m2": 32.8}, "ground_state": {"method": "r²SCAN", "program": "dft", "energy_above_hull_meV_per_atom": 0, "magnetic_order": "none"}, "notes_on_the_results": {"notes": ["On their own k-mesh, these sums have 0.12 states per eV and atom at the Fermi level.", "The resistivity times λ is 33.2 × 10⁻¹⁶ Ω m² in the ab plane and 31.8 along c, with a harmonic mean of 32.8."]}, "run_times": {"this_property": ["r²SCAN single point with band energies, 3 runs (5 atoms, 490 k-points): from 14 s (bands at 100 k-points) to 19 s (bands at 320 k-points) on 4 vCPUs (AMD EPYC), summing to 51 s.", "BoltzTraP2, band interpolation and Boltzmann transport, 2 runs (5 atoms, 4 bands): 8 s (225 irreducible k-points) and 10 s (100 irreducible k-points) on 4 vCPUs (AMD EPYC).", "Together these used 4.6 vCPU-minutes."]}}